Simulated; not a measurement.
{"formula": "MoRu3Si2", "space_group": "P4/mmm", "property": "relaxed structure and formation energy", "method": {"name": "r²SCAN", "program": "dft", "known_error": "On alloys and other crystals with few anions or none in our tests, it missed measured formation enthalpies by 0.05 eV per atom and volumes by 1.5% on average. Its competing phases and elements may have used any of our builds. Put on one zero, their energies agreed within 0.13 meV per atom in nine of ten, but about one magnetic run in fifty ended in another state."}, "notes": ["A learned potential took the relaxation's first steps, and DFT finished it. No distortion of lower symmetry was looked for, except any that an order of spins or orbitals brings, so the crystal may be unstable against one.", "The hull is built from a list of measured and predicted phases of these elements, in the same method. Most of those were relaxed by a learned potential and then loosely by DFT, which in a few left the potential's cell as it was.", "In our tests the cohesive energies of 22 transition metals missed by 0.4 eV per atom on average, and a compound carries its elements' errors in proportion.", "The states at the Fermi level are averaged over about 0.1 eV.", "A label such as Ru1 counts that element's sites, in the structure's order.", "The formation energy is relative to bcc Mo, hcp Ru and diamond Si.", "Our list of phases has no other structure of this formula, so none was compared."], "structure": {"cell": {"a": 2.871, "c": 9.502}, "sites": [["Mo", "1a", 0, 0, 0], ["Ru", "1d", 0.5, 0.5, 0.5], ["Ru", "2h", 0.5, 0.5, 0.1959], ["Si", "2g", 0, 0, 0.3421]], "relaxed_in": "r²SCAN", "before_relaxation": {"source": "a calculated one from the Alexandria database", "space_group": "P4/mmm", "cell": {"a": 2.895, "c": 9.569}, "sites": [["Mo", "1a", 0, 0, 0], ["Ru", "1d", 0.5, 0.5, 0.5], ["Ru", "2h", 0.5, 0.5, 0.1955], ["Si", "2g", 0, 0, 0.3417]]}}, "values": {"formation_energy_eV_per_atom": -0.476, "energy_above_hull_meV_per_atom": 0, "cohesive_energy_eV_per_atom": 6.12, "band_gap_eV": 0.0, "states_at_fermi_level_per_eV_per_atom": 0.36, "unenhanced_sommerfeld_coefficient_mJ_per_K2_per_mol_of_atoms": 0.84, "density_g_per_cm3": 9.66, "volume_Å3_per_atom": 13.05, "magnetic_order": "none", "dimensions_of_bonding": 3, "is_polar": false, "nearest_neighbours_Å": {"Ru–Si": 2.46, "Mo–Ru": 2.75}, "neighbours": {"Mo": "8 Ru at 2.75 Å and 4 Mo at 2.87 Å", "Ru1": "8 Si at 2.52 Å and 6 Ru (4 at 2.87 and 2 at 2.89 Å)", "Ru2": "4 Si at 2.46 Å, 4 Mo at 2.75 Å and 5 Ru (4 at 2.87 and 1 at 2.89 Å)", "Si": "8 Ru (4 at 2.46 and 4 at 2.52 Å) and 4 Si at 2.87 Å"}, "shortest_distances_of_other_pairs_Å": {"Mo–Si": 3.25}, "lowest_mixture_of_other_formulas": [{"formula": "MoRu5Si4", "space_group": "P4/mmm", "share_of_atoms": 0.556, "formation_energy_eV_per_atom": -0.549, "structure_is_from": "Alexandria"}, {"formula": "Ru2MoSi", "space_group": "P4/mmm", "share_of_atoms": 0.444, "formation_energy_eV_per_atom": -0.376, "structure_is_from": "Alexandria"}], "energy_above_that_mixture_meV_per_atom": -4}, "notes_on_the_results": {"notes": ["The relaxed crystal is itself among the listed phases, one from Alexandria.", "No lower state came from starting with parallel or opposed spins."]}, "run_times": {"relaxation_and_ground_state": ["The learned potential PET-MAD, first guess at the structure, which DFT may not use (6 atoms): 11 s on 4 vCPUs (AMD EPYC).", "r²SCAN single point, 11 runs: from 5 s (6 atoms, 392 k-points, light settings) to 19 s (12 atoms, 200 k-points, spin-polarised, light settings) on 4 vCPUs (AMD EPYC), summing to 2.0 min.", "r²SCAN relaxation (6 atoms, 486 k-points, 5 steps): 12 s on 4 vCPUs (AMD EPYC).", "r²SCAN single point with band energies (6 atoms, 588 k-points, bands at 256 k-points): 11 s on 4 vCPUs (AMD EPYC).", "Together these used 10 vCPU-minutes."]}}